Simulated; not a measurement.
{"formula": "BaAu2SnS4", "space_group": "C222_1", "property": "point defect", "of": {"defect": "Au vacancy"}, "method": {"name": "DD-RSH-CAM supercell at one k-point, with the atoms held where r²SCAN+rVV10 left them after a search in PBEsol, and corrected for its size", "program": "VASP 6.6.1, with our DFT code for the band gap and the permittivities, and pydefect 0.10.1 for the correction", "known_error": "This sort of defect wasn't checked systematically, but donors' levels deeper than 0.1 eV were 0.4 eV from measured ones on average, and anion vacancies' 0.2 eV."}, "notes": ["Charges from +1 to −1 were calculated, in a supercell of 48 atoms whose images lie 11.0 Å apart. There, at one mean-value k-point, away from Γ, VASP relaxed eight defect structures with PBEsol, and then, with r²SCAN+rVV10, the best at each charge that the defect held. A relaxation stops, often at its first step in the second functional, once it is predicted to gain under 4 meV more in the first or 8 meV in the second, and that gain is counted. One that runs out of steps may have up to 50 meV left. The size correction (after Kumagai and Oba) uses a static permittivity of 9.9 to 13.0 by axis."], "caution": "Some of these results are doubtful; see the notes after them.", "values": {"stable_charges": null, "transition_levels": null}, "structure": {"cell": {"a": 6.709, "b": 10.991, "c": 10.955}, "sites": [["Ba", "4b", 0, 0.2201, 0.25], ["Au", "8c", 0.003, 0.0932, 0.5971], ["Sn", "4a", 0.499, 0, 0], ["S", "8c", 0.2152, 0.3222, 0.0055], ["S", "8c", 0.2137, 0.4885, 0.3202]], "relaxed_in": "r²SCAN+rVV10", "starting_structure": "a calculated one from the Open Quantum Materials Database"}, "ground_state": {"method": "r²SCAN+rVV10", "program": "our DFT code", "energy_above_hull_meV_per_atom": 0, "magnetic_order": "none"}, "notes_on_the_results": {"notes": ["VASP then ran DD-RSH-CAM on three of the defect's structures and on the perfect cell, with the atoms held. Those are the states that were stable in r²SCAN or might become so, and the hybrid hasn't tested any other charge. The valence-band top is the perfect cell's highest level, moved by r²SCAN's step from its k-point to the true top, and the gap of 1.8 eV is DD-RSH-CAM's by our DFT code. These values leave out spin–orbit coupling, which narrows the ground state's gap by 0.08 eV. DD-RSH-CAM's share of exact exchange falls from 100% at short range to 15% at long range, which is the inverse of the crystal's electronic permittivity, and is half way between at 0.4 Å. Where a band edge is made of d levels whose shell isn't full, DD-RSH-CAM's gap can be far too wide: by 1 to 3 eV in the monoxides from MnO to NiO (Liu et al., 2020, J. Phys.: Condens. Matter 32, 015502). In our tests it is 0.7 eV too wide in TiO₂, whose shell is empty, and in LiCoO₂, whose cobalt has no moment, it is 6.5 eV where HSE06 gives 4.2.", "Its levels in DD-RSH-CAM aren't settled, since at a charge of 0 a carrier has a wide orbital, which in so small a cell gains up to 0.2 eV too much by exchange with itself.", "Counting from the valence-band top, the study from r²SCAN+rVV10's energies, in HSE06's gap of 1.5 eV, has (0/−1) at 0.31 eV. That puts (0/−1) 1.17 eV below HSE06's conduction-band bottom. That study's energy at a charge of 0 isn't plain r²SCAN's, whose self-interaction tends to spread a carrier. The trapped hole's energy is taken from its orbital, as calculated in the same structure without that carrier.", "These further numbers aren't settled. By DD-RSH-CAM's own states, at 0 and −1, (0/−1) lies 0.33 eV above the valence-band top. The energy of so spread a hole depends on the cell. At its one k-point, the perfect crystal's highest filled level lies 0.30 eV below the valence-band top, and the hole gains up to 0.25 eV by exchange with itself.", "The remaining notes are on the crystal's structure and ground state.", "At its size, the gap in r²SCAN+rVV10 is typically 20 to 40% too narrow, by our tests, and can be under half the real one."]}, "run_times": {"this_property": ["Our DFT code, r²SCAN DFPT permittivity and Born charges with their ground state (16 atoms, 75 k-points, further k-points of its own for the field's response): 72 s on 16 vCPUs (AMD EPYC).", "Our DFT code, RPA@r²SCAN dielectric matrix at one q-point with its ground state (16 atoms, 3 k-points, 1,685 empty bands, 150 eV screening cutoff): 1.9 min on 16 vCPUs (AMD EPYC).", "Our DFT code, DD-RSH-CAM single point (16 atoms, 63 k-points): 2.8 min on 32 vCPUs (AMD EPYC).", "Our DFT code, DD-RSH-CAM's screened stand-in single point with band energies (16 atoms, 63 k-points, bands at 2 k-points): 3.4 min on 32 vCPUs (AMD EPYC).", "Our DFT code, r²SCAN single point, 2 runs (16 atoms): 16 s (32 k-points) and 35 s (108 k-points) on 4 vCPUs (AMD EPYC).", "Our DFT code, r²SCAN single point with band energies (16 atoms, 32 k-points, bands at 54 k-points): 18 s on 16 vCPUs (AMD EPYC).", "Our DFT code, r²SCAN single point with band energies, 2 runs (16 atoms): 30 s (63 k-points, bands at 4 k-points) and 47 s (32 k-points, bands at 8 k-points) on 4 vCPUs.", "Our DFT code, HSE06 single point with band energies (16 atoms, 63 k-points, bands at 1 k-point): 1.9 min on 32 vCPUs (AMD EPYC).", "Our DFT code, r²SCAN DFPT Γ-point phonons, permittivity and Born charges with their ground state (16 atoms, 75 k-points, further k-points of its own for the field's response): 2.8 min on 16 vCPUs (AMD EPYC).", "pydefect, finite-size charge corrections, 12 runs: 2 to 4 s each on 4 vCPUs, summing to 29 s.", "Its runs, timed or not, include those on the perfect crystal, and the semilocal search for the defect's structures."]}}